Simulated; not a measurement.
{"formula": "CsCuPuS3", "space_group": "Cmcm", "property": "orbital make-up of the electronic states", "method": {"name": "r²SCAN+rVV10, with Löwdin's projections of the states", "program": "our DFT code", "known_error": "In our tests on 61 crystals, our DFT code and VASP agreed within 0.05 eV on a centre and 1 point on a share nine times in ten, but another choice of orbitals often changes a share by 10 to 60% of itself, and typically moves a centre by 0.1 eV, or by 0.3 for an early metal's d and 0.7 for a metal's p."}, "notes": ["Our DFT code projects the states on free atoms' orbitals, made orthogonal by Löwdin's method, and our own script averages over energy, so counts and shares are approximate.", "A shell's centre is the mean energy of the middle 80% of its filled states, over all its element's atoms, and its marks are the means around their 10% and 90% points. Its count includes its share of the bonds, so a formally empty shell has one too.", "Energies are from the valence-band top, and states are counted down to −12 eV, or −17 for Cs 5p, Pu 6d and S 3p. A shell may have gaps between its marks, so its centre is a mean and needn't be a level. Weight in a distant band can pull a mark far out, and the centre too.", "In reality the 5f states of Pu are much changed by spin–orbit coupling and by correlation, which are left out, so their figures are only a rough guide.", "The shares of the highest filled and the lowest empty state are means over any states that are degenerate with them. Those within 0.3 eV can differ, since a flatter band nearby can outweigh that state.", "The rest of the states lies in shells that aren't named, such as most elements' outer s, or in no orbital, as between the atoms. Most metals' empty p shells aren't projected on, so their neighbours' counts and shares take in part of that weight.", "The empty d shell of Cs isn't projected on, so the other atoms' shares take in part of that weight.", "The d shell of Pu is wide enough to take in part of the neighbours' states, so its weight in the filled states can be too high.", "These states are calculated without spin–orbit coupling, which would split Cs 5p.", "The remaining notes are on the crystal's structure and ground state.", "A partly filled 5f shell has several states in r²SCAN, and a calculation can end in one that is up to 0.1 eV per atom above the lowest, with another gap and another ranking of the magnetic orders.", "r²SCAN puts the filled 5f levels of plutonium too high and the empty ones too low, so the real gap may be much wider than r²SCAN's.", "r²SCAN+rVV10 can choose the wrong magnetic order, or give one to a crystal that really has none."], "caution": "The crystal's structure or ground state is in some doubt; see the notes after the results.", "values": {"filled_shells": {"Cs 5p": {"electrons_per_atom": 6.0, "centre_eV": -8.34, "lower_mark_eV": -8.7, "upper_mark_eV": -7.8}, "Cu 3d": {"electrons_per_atom": 9.6, "centre_eV": -2.18, "lower_mark_eV": -3.6, "upper_mark_eV": -0.8}, "Pu 6d": {"electrons_per_atom": 2.5, "centre_eV": null, "lower_mark_eV": null, "upper_mark_eV": -1.4}, "Pu 5f": {"electrons_per_atom": 5.1, "centre_eV": -1.43, "lower_mark_eV": -2.7, "upper_mark_eV": -0.5}, "S 3p": {"electrons_per_atom": 4.7, "centre_eV": -2.81, "lower_mark_eV": -4.4, "upper_mark_eV": -0.9}}, "shares_within_0.3_eV_of_the_valence_band_top_percent": {"Pu 5f": 62, "S 3p": 21, "Cu 3d": 13, "Pu 6d": 2, "the rest": 2}, "shares_within_0.3_eV_of_the_conduction_band_bottom_percent": {"Pu 5f": 85, "S 3p": 9, "Cu 3d": 3, "Pu 6d": 2, "the rest": 2}, "shares_of_the_highest_filled_state_percent": {"Pu 5f": 73, "S 3p": 15, "Cu 3d": 11, "the rest": 1}, "shares_of_the_lowest_empty_state_percent": {"Pu 5f": 98, "Cu 3d": 1, "the rest": 1}, "other_spins_edge_below_the_valence_band_top_eV": 0.41, "other_spins_edge_above_the_conduction_band_bottom_eV": 1.32, "top_and_bottom_have_opposite_spins": false}, "structure": {"cell": {"a": 3.996, "b": 15.064, "c": 10.293}, "sites": [["Cs", "4c", 0, 0.26, 0.25], ["Cu", "4c", 0, 0.5359, 0.25], ["Pu", "4a", 0, 0, 0], ["S", "4c", 0, 0.949, 0.25], ["S", "8f", 0, 0.3865, 0.559]], "relaxed_in": "r²SCAN+rVV10", "starting_structure": "a calculated one from the Alexandria database"}, "ground_state": {"method": "r²SCAN+rVV10", "program": "our DFT code", "energy_above_hull_meV_per_atom": 0, "magnetic_order": "ferromagnetic", "kind_of_order_is_decided_in_this_method": false}, "notes_on_the_results": {"notes": ["Part of Pu 6d lies far down, among the s bands, which pull its lower mark down to −12.7 eV, and can pull its centre too, which comes out at −5.06 eV, so neither is given as a value.", "The highest energy at which Cs 5p holds most of the states is −7.90 eV, and the next band begins 2.40 eV above that.", "The remaining notes are on the crystal's structure and ground state.", "The ground state's moments on plutonium are the spins alone, without the orbital moments that spin–orbit coupling brings. The real moments on plutonium, and their order, may be quite different, or they may vanish.", "The magnetic order is undecided, since the lowest states are too close to rank with confidence."]}, "run_times": {"this_property": ["Our DFT code, r²SCAN+rVV10 single point with density of states (12 atoms, 192 k-points, 1,176-point k-mesh for the density of states, spin-polarised): 64 s on 16 vCPUs (AMD EPYC)."]}}